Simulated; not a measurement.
{"formula": "CdO", "space_group": "P6_3mc", "property": "elastic stiffness", "method": {"name": "r²SCAN, from the stresses under strains of about 1% with the atoms relaxed, at 0 K", "program": "dft", "known_error": "In our tests of r²SCAN on semiconductors and insulators without moments, the bulk modulus was typically 6% from the measured one (167 crystals), and the shear modulus 4%, mostly too high (57). The strained cells have tetrahedra with Blöchl's correction."}, "notes": ["The constants are the independent ones, in Voigt's notation, with x along a and y in the plane of a and b.", "The first three moduli are a polycrystal's, as Hill's means of Reuss's and Voigt's bounds, and they give the sound speeds and the Debye temperature. The hydrostatic bulk modulus is a single crystal's, in the limit of zero pressure. The minimum conductivity is Cahill's estimate of what vibrations alone would carry in the same solid fully disordered, at high temperature, and isn't the crystal's.", "An elastically stable crystal can still have unstable vibrations.", "The remaining notes are on the crystal's structure and ground state.", "The gap of an oxide of Zn, Cd, In or tetravalent Sn in r²SCAN is often half the real one."], "values": {"bulk_modulus_GPa": 108, "shear_modulus_GPa": 16.3, "young_modulus_GPa": 46.5, "poisson_ratio": 0.43, "elastically_stable": true, "elastic_constants_GPa": {"C11": 135, "C12": 106, "C13": 90.7, "C33": 128, "C44": 15.6}, "density_g_per_cm3": 6.54, "hydrostatic_bulk_modulus_GPa": 107, "bulk_modulus_bounds_GPa": [107, 108], "shear_modulus_bounds_GPa": [16.1, 16.5], "universal_anisotropy_index": 0.14, "bulk_over_shear_modulus": 6.6, "young_moduli_along_x_y_z_GPa": [46.1, 46.1, 59.7], "linear_compressibilities_along_x_y_z_per_TPa": [2.61, 2.61, 4.1], "longitudinal_sound_speed_km_per_s": 4.45, "transverse_sound_speed_km_per_s": 1.58, "mean_sound_speed_km_per_s": 1.79, "debye_temperature_K": 211, "minimum_lattice_thermal_conductivity_W_per_m_K": 0.66}, "measured": ["Measured on CdO (NaCl type, Fm-3m): Debye temperature 255 K (298 K, diffraction, X-ray Debye-Waller factors).", "Measured on CdO (Fm-3m): Debye temperature 450 K.", "Measured on CdO (cubic, Fm-3m): Debye temperature 415 K.", "Measured on CdO (Fm-3m): bulk modulus 140 GPa.", "Measured on CdO (monteponite, Fm-3m): bulk modulus 148 GPa (298 K, isothermal, K' fixed at 4).", "Measured on CdO (Fm-3m): bulk modulus 147 GPa (powder, high-pressure X-ray diffraction).", "Measured on CdO (rock salt, Fm-3m): density 8.2386 g/cm³ (300 K, X-ray density).", "Measured on CdO (rock-salt, Fm-3m): density 8.2 g/cm³.", "Measured on CdO (Fm-3m): density 8.15 g/cm³ (293 K, crystalline)."], "structure": {"cell": {"a": 3.608, "c": 11.568}, "sites": [["Cd", "2a", 0, 0, 0], ["Cd", "2b", "1/3", "2/3", 0.2503], ["O", "2a", 0, 0, 0.1909], ["O", "2b", "1/3", "2/3", 0.4404]], "relaxed_in": "r²SCAN", "starting_structure": "a calculated one from the Alexandria database"}, "ground_state": {"method": "r²SCAN", "program": "dft", "energy_above_hull_meV_per_atom": 87, "magnetic_order": "none"}, "notes_on_the_results": {"notes": ["The remaining notes are on the crystal's structure and ground state.", "The crystal lies 87 meV per atom above another structure of this formula, a measured one (COD 9006671) in space group Fm-3m."]}, "run_times": {"this_property": ["r²SCAN relaxation in a fixed cell for the elastic constants, 4 runs (8 atoms, 2,166 k-points, 4 steps): 9 to 50 s each on 16 vCPUs (AMD EPYC), summing to 2.0 min."]}}